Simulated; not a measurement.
{"formula": "HfAs8O18", "space_group": "C2/c", "property": "doping limits", "method": {"name": "r²SCAN supercells of the charged native defects, at one k-point, corrected for their size, and set against HSE06's band edges", "program": "VASP 6.6.1, with our DFT code for the band edges and the permittivity, and pydefect 0.10.1 for the correction", "known_error": "Where two crystals' limits differed by 0.75 eV or more, the one with the lower value had reached the higher measured carrier density in 26 of 26 p-type pairs, mostly against three oxides, and 36 of 47 n-type ones, and in wide gaps the limits can be too hopeful by 0.7 eV or more."}, "notes": ["A limit is the Fermi level at which the first of these native defects costs nothing, and says nothing of whether a dopant dissolves or is shallow.", "The remaining notes are on the crystal's structure and ground state.", "The gap in r²SCAN is typically 20 to 30% too narrow, by our tests."], "values": {"host_band_gap_eV": 5.14, "p_type_limit_above_valence_band_eV": null, "n_type_limit_below_conduction_band_eV": 2.02, "growth_for_these_limits": "the best for each doping", "are_only_lower_bounds": true}, "structure": {"cell": {"a": 17.928, "b": 4.88, "c": 17.132, "beta": 98.29}, "sites": [["Hf", "4e", 0, 0.2089, 0.25], ["As", "8f", 0.0029, 0.284, 0.6007], ["As", "8f", 0.125, 0.3014, 0.4823], ["As", "8f", 0.1425, 0.2919, 0.7741], ["As", "8f", 0.1953, 0.3327, 0.1364], ["O", "8f", 0.0355, 0.0245, 0.8559], ["O", "8f", 0.0458, 0.4593, 0.1542], ["O", "8f", 0.0672, 0.1385, 0.5476], ["O", "8f", 0.0687, 0.3878, 0.9718], ["O", "8f", 0.0898, 0.4639, 0.3072], ["O", "8f", 0.0984, 0.0259, 0.7276], ["O", "8f", 0.1955, 0.4354, 0.5558], ["O", "8f", 0.2021, 0.1931, 0.8572], ["O", "8f", 0.206, 0.4108, 0.7153]], "relaxed_in": "r²SCAN", "starting_structure": "a guess, made by putting other elements into another crystal's structure, and relaxing or resizing it with learned potentials"}, "ground_state": {"method": "r²SCAN", "program": "our DFT code", "energy_above_hull_meV_per_atom": 0, "magnetic_order": "none"}, "notes_on_the_results": {"notes": ["The limits are from vacancies of Hf, As and O; interstitial Hf, As and O; the antisites Hf on As, Hf on O, As on Hf, As on O, O on Hf and O on As. Of the sites of As and O, only three each were calculated. Net charges are in brackets, with any spin. The elements' usual charges are no guide here, so each is taken with its electrons paired at growing charges of both signs, up to one that is too great for it, and beyond 4 only as far as its ions' full charges lead. Unpaired electrons are tried where one of those states has a level for them. A listed state needn't be the defect's stable one anywhere in the gap, and at a high charge may include carriers that the host traps beside it. A defect that rebuilds its bonds in a way that wasn't calculated may cost less, which would make a limit too hopeful. The supercell has 108 atoms, and its images lie 9.3 Å apart. There, at one mean-value k-point, away from Γ, VASP relaxed 281 defect structures with PBEsol, and then, with r²SCAN, each defect's best at each charge that it held. A relaxation stops, often at its first step in the second functional, once it is predicted to gain under 4 meV more in the first or 8 meV in the second, and that gain is counted. One that runs out of steps may have up to 50 meV left. The size correction (after Kumagai and Oba) uses a static permittivity of 8.6 to 10.4 by axis.", "Aligned by the mean electrostatic potential, HSE06's valence-band top lies 0.56 eV below r²SCAN's, and its conduction-band bottom 0.51 eV above r²SCAN's, whose gap is 4.08 eV with the supercell's settings. These values leave out spin–orbit coupling, which hardly changes the ground state's gap. HSE06 can make a gap this wide too narrow, and both limits too hopeful. In our tests the limits were up to 0.7 eV too hopeful in main-group oxides and nitrides, and the gaps fell shortest in salts, while those of titanates and a tantalate were about right. The chemical potentials are bounded by the crystal's competing phases, calculated in our DFT code with r²SCAN at 0 K, and by O₂ at 1000 K and 1 bar, with free energies from CODATA and the NIST-JANAF tables. Any lower form of its own formula is ignored.", "p-type limit: not settled, since the whole cell rearranged around the O vacancy (4+), one form of interstitial As (5+) and As on Hf (3+), which might pin first. The structures that did settle put it at 1.06 eV or more, counted from the valence-band top into the gap. With the Fermi level at that value, the O vacancy (2+) costs nothing. This is with chemical potentials, counted from the elements at 0 K, of −10.06 eV for Hf, −1.51 eV for As and −1.10 eV for O, in equilibrium with O₂ gas at 1000 K and 1 bar and solid AsO₂ from the Materials Project.", "In that growth, with the Fermi level at the valence-band top, the formation energies, in the order in which the donors would pin it, are −2.12 eV for the O vacancy (2+), −2.18 eV for interstitial As (3+), −3.23 eV for interstitial As (5+), −2.65 eV for As on O (5+), −1.53 eV for As on O (4+, spin 1/2), −1.08 eV for As on O (3+), −1.41 eV for interstitial Hf (4+), −2.06 eV for Hf on O (6+), −0.34 eV for interstitial As (2+, spin 1/2), −0.30 eV for interstitial O (2+), −0.15 eV for Hf on As (3+), 0.14 eV for Hf on O (5+, spin 1/2), 0.40 eV for interstitial Hf (3+, spin 1/2), 0.41 eV for interstitial O (3+, spin 1/2), 0.39 eV for Hf on As (2+, spin 1/2), 0.96 eV for Hf on O (4+), 1.31 eV for the As vacancy (4+, spin 1/2), 0.46 eV for Hf on As (+), 1.43 eV for the As vacancy (3+), 2.11 eV for interstitial O (4+), 1.27 eV for As on O (2+, spin 1/2), 0.67 eV for interstitial O (+, spin 1/2), 2.13 eV for Hf on O (3+, spin 1/2), 0.77 eV for the O vacancy (+, spin 1/2), 1.87 eV for the As vacancy (2+, spin 1/2), 2.20 eV for interstitial Hf (2+), 1.42 eV for interstitial As (+), 4.35 eV for O on As (3+), 2.94 eV for Hf on O (2+), 1.48 eV for As on Hf (+), 2.42 eV for As on O (+), 5.27 eV for O on As (2+, spin 1/2), 5.76 eV for O on Hf (2+), 4.18 eV for the As vacancy (+), 5.64 eV for O on As (+) and 5.74 eV for Hf on O (+, spin 1/2). Where a defect costs more at a greater charge, by these energies it never takes that charge with the Fermi level in the gap. For the Hf vacancy (2+), the Hf vacancy (4+), a lower form of interstitial O (4+), As on O (7+), O on Hf (4+) and a lower form of O on As (3+) there is only a rough estimate from PBEsol, by which each would pin the Fermi level later. Around the O vacancy (2+), its 2 nearest As (at first 1.78 Å away) move about 0.55 Å outwards, and 4 atoms have between them formed 2 As–O bonds of 1.92 to 1.99 Å.", "n-type limit: 2.02 eV, counted from the conduction-band bottom into the gap. With the Fermi level there, interstitial O (2−) costs nothing. This is in the growth that favours n-type doping most, with chemical potentials, counted from the elements at 0 K, of −9.98 eV for Hf, −1.49 eV for As and −1.12 eV for O, in equilibrium with solid As₂O₃ from the Materials Project and solid HfAs₂O₇ (structure by analogy). The limit depends on how stable solid HfAs₂O₇ really is, for which only a predicted structure was used.", "In that growth, with the Fermi level at the conduction-band bottom, the formation energies, in the order in which the acceptors would pin it, are −4.04 eV for interstitial O (2−), −5.49 eV for the As vacancy (3−), −7.25 eV for interstitial O (4−), −8.35 eV for the As vacancy (5−), −4.81 eV for interstitial O (3−, spin 1/2), −6.25 eV for the As vacancy (4−, spin 1/2), −4.64 eV for Hf on As (3−), −4.63 eV for As on Hf (3−), −3.01 eV for the O vacancy (2−), −5.88 eV for the Hf vacancy (4−), −5.74 eV for the O vacancy (4−), −5.54 eV for Hf on As (4−, spin 1/2), −6.58 eV for O on As (5−), −7.08 eV for O on As (6−, spin 1/2), −2.34 eV for the As vacancy (2−, spin 1/2), −1.14 eV for As on Hf (−), −2.21 eV for As on Hf (2−, spin 1/2), −3.21 eV for the Hf vacancy (3−, spin 1/2), −2.11 eV for Hf on As (2−, spin 1/2), −4.20 eV for O on As (4−, spin 1/2), −0.99 eV for Hf on As (−), −0.98 eV for interstitial O (−, spin 1/2), −3.58 eV for O on Hf (4−), −2.50 eV for O on As (3−), −1.14 eV for the Hf vacancy (2−), −2.02 eV for As on O (4−, spin 1/2), −0.42 eV for the O vacancy (−, spin 1/2), −0.97 eV for As on O (3−), −0.75 eV for O on Hf (3−, spin 1/2), −0.48 eV for interstitial As (3−), −0.40 eV for Hf on O (4−), −0.01 eV for O on As (2−, spin 1/2), 1.07 eV for interstitial Hf (4−), 0.59 eV for interstitial As (2−, spin 1/2), 1.15 eV for As on O (2−, spin 1/2), 2.08 eV for Hf on O (3−, spin 1/2), 0.71 eV for the As vacancy (−), 2.22 eV for interstitial Hf (3−, spin 1/2), 1.78 eV for O on Hf (2−), 2.40 eV for Hf on O (2−), 1.47 eV for interstitial As (−), 4.12 eV for interstitial Hf (2−), 2.47 eV for As on O (−), 2.63 eV for the Hf vacancy (−, spin 1/2), 2.65 eV for O on As (−), 5.13 eV for O on Hf (−, spin 1/2), 5.63 eV for Hf on O (−, spin 1/2) and 6.52 eV for interstitial Hf (−, spin 1/2). For a lower form of the O vacancy (4−), a lower form of interstitial Hf (4−), O on Hf (6−) and O on As (7−) there is only a rough estimate from PBEsol, by which each would pin the Fermi level later. Interstitial O (2−) has 2 As at 1.80 Å.", "Interstitial As (4+), interstitial O (5+) and O on Hf (+) are left out, since each doesn't hold that charge here, and takes electrons from the valence band or from distant atoms. Interstitial Hf (+) and the O vacancy (3−) are left out, since each gave no energy, so a limit may in truth lie deeper in the gap. Whether a defect holds a charge was tested only in PBEsol or r²SCAN, so a state that is left out might be held with the Fermi level between r²SCAN's band edge and HSE06's. One of the runs for each of the As vacancy (−), Hf on As (3−), O on Hf (4−), O on Hf (6−), O on Hf (3−, spin 1/2), O on As (5−) and O on As (7−) gave no usable energy, so a cheaper form may have been missed. A hole or an electron in a wide orbital that is made of a band's own states is taken to move with that band's edge from r²SCAN to HSE06. The formation energies above include that change, which is 1.12 eV for interstitial O (4+)."]}, "run_times": {"this_property": ["Our DFT code, HSE06 single point with band energies (54 atoms, 15 k-points, bands at 5 k-points): 4.8 min on 32 vCPUs (AMD EPYC).", "Our DFT code, r²SCAN single point with band energies (54 atoms, 36 k-points, bands at 4 k-points): 12 s on 16 vCPUs (AMD EPYC).", "Our DFT code, r²SCAN DFPT Γ-point phonons, permittivity and Born charges with their ground state (54 atoms, 15 k-points, further k-points of its own for the field's response): 7.5 min on 16 vCPUs (Intel Xeon).", "pydefect, finite-size charge corrections, 353 runs: 2 to 5 s each on 4 vCPUs, summing to 17 min.", "Its runs, timed or not, include those on the perfect crystal, and any on an element, but not those behind its hull of competing phases."]}}